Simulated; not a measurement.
{"formula": "VOI2", "space_group": "Immm", "property": "plasma frequency and Fermi velocity", "method": {"name": "r²SCAN+U+rVV10 (U = 1 eV on V)", "program": "The DFT code and BoltzTraP2 26.3.1", "known_error": "In our tests on 28 metals, its plasma frequencies missed the measured ones by 13% in the median and were mostly too high, most of all in the magnets Fe and FeSn, at 1.7 and 2.6 times the measured."}, "notes": ["BoltzTraP2 interpolated the bands from 8554 irreducible k-points. The sums over the Fermi surface are at 300 K, without spin–orbit coupling. The plasma frequency is Drude's, unscreened. All electrons are taken to have one mean free path λ, which isn't calculated. Correlations that make electrons heavier are left out.", "These figures depend on the U, and this method can leave a real Mott insulator metallic.", "These are the figures of the magnetic order that is given, and can change much with that order.", "The remaining notes are on the crystal's structure and ground state.", "r²SCAN+U+rVV10 can choose the wrong magnetic order, or give one to a crystal that really has none.", "A U can give moments to a compound with one d electron that really has none, as it does the metal SrVO₃, and VO₂, whose ions really pair."], "caution": "Some of these results are doubtful; see the notes after them.", "values": {"plasma_frequency_eV": 1.15, "rms_fermi_velocity_1e5_m_per_s": 3.77, "resistivity_times_mean_free_path_1e-16_ohm_m2": 153, "lowest_plasma_frequency_eV": 0.06, "highest_plasma_frequency_eV": 1.86, "resistivity_times_mean_free_path_along_best_axis_1e-16_ohm_m2": 63.4, "resistivity_times_mean_free_path_along_worst_axis_1e-16_ohm_m2": null}, "structure": {"cell": {"a": 3.616, "b": 3.977, "c": 14.048}, "sites": [["V", "2a", 0, 0, 0], ["O", "2b", 0, 0.5, 0.5], ["I", "4j", 0.5, 0, 0.3615]], "relaxed_in": "r²SCAN+U+rVV10 (U = 1 eV on V)", "starting_structure": "a calculated one from the Open Quantum Materials Database"}, "ground_state": {"method": "r²SCAN+U+rVV10", "program": "dft", "energy_above_hull_meV_per_atom": 90, "magnetic_order": "antiferromagnetic", "kind_of_order_is_decided_in_this_method": false}, "notes_on_the_results": {"notes": ["The plasma frequency is 1.86 eV along a, 0.70 along b and 0.06 along c, with a root mean square of 1.15. On their own k-mesh, these sums have 0.089 states per eV and atom at the Fermi level.", "The resistivity times λ is 63.4 × 10⁻¹⁶ Ω m² along a, 260 along b and 54000 along c, with a harmonic mean of 153. A product of over 999 isn't given as a value, since it is only rough, and the k-mesh's noise can make it far too low.", "A plasma frequency under 0.2 eV may be mostly the k-mesh's noise.", "In this method it has few carriers, whose number rests on a slight overlap of the bands, so these figures are only rough.", "The remaining notes are on the crystal's structure and ground state.", "The crystal's relaxation began in space group C2/m with 4 atoms in the primitive cell, and ended within 0.03 Å of the higher symmetry of space group Immm.", "The magnetic order is undecided, since the lowest states are too close to rank with confidence.", "The crystal comes out as a metal with its U, which suits insulators: a U favours moments, and an order of charges or orbitals that would open a gap can be missed."]}, "run_times": {"this_property": ["r²SCAN+U+rVV10 single point with band energies, 24 runs (8 atoms, 1,120 k-points, spin-polarised): from 34 s to 1.9 min (both of those: bands at 320 k-points) on 16 vCPUs, summing to 29 min.", "BoltzTraP2, band interpolation and Boltzmann transport, 4 runs (8 atoms, 8 bands): from 2 s (84 irreducible k-points) to 8 s (1,232 irreducible k-points) on 4 vCPUs (AMD EPYC), summing to 15 s.", "BoltzTraP2, band interpolation and Boltzmann transport, 2 runs (8 atoms, 8 bands): 29 s (3,230 irreducible k-points) and 3.6 min (8,554 irreducible k-points) on 32 vCPUs (AMD EPYC).", "Together these used 9.8 vCPU-hours."]}}